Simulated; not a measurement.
{"formula": "Re3Tc", "space_group": "P6_3/mmc", "property": "relaxed structure and formation energy", "method": {"name": "r²SCAN", "program": "dft", "known_error": "On alloys and other crystals with few anions or none in our tests, it missed measured formation enthalpies by 0.05 eV per atom and volumes by 1.5% on average. Its competing phases and elements may have used any of our builds. Put on one zero, their energies agreed within 0.13 meV per atom in nine of ten, but about one magnetic run in fifty ended in another state."}, "notes": ["A learned potential took the relaxation's first steps, and DFT finished it. No distortion of lower symmetry was looked for, except any that an order of spins or orbitals brings, so the crystal may be unstable against one.", "The values with spin–orbit coupling rest on a further run, with no atom moved. All the others leave it out.", "The hull is built from a list of measured and predicted phases of these elements, in the same method. Most of those were relaxed by a learned potential and then loosely by DFT, which in a few left the potential's cell as it was.", "In our tests the cohesive energies of 22 transition metals missed by 0.4 eV per atom on average, and a compound carries its elements' errors in proportion.", "The density takes Tc's mass number as 98.", "The states at the Fermi level are averaged over about 0.1 eV.", "The formation energy is relative to hcp Re and hcp Tc.", "The relaxed crystal is itself among the listed phases, one from the Materials Project.", "Technetium has no stable isotope, so this crystal is radioactive."], "structure": {"cell": {"a": 5.505, "c": 4.445}, "sites": [["Re", "6h", 0.8337, 0.6674, 0.25], ["Tc", "2c", "1/3", "2/3", 0.25]], "relaxed_in": "r²SCAN", "before_relaxation": {"source": "a calculated one from the Materials Project", "space_group": "P6_3/mmc", "cell": {"a": 5.514, "c": 4.459}, "sites": [["Re", "6h", 0.8335, 0.667, 0.25], ["Tc", "2c", "1/3", "2/3", 0.25]]}}, "values": {"formation_energy_eV_per_atom": 0.002, "energy_above_hull_meV_per_atom": 5, "cohesive_energy_eV_per_atom": 7.22, "band_gap_eV": 0.0, "states_at_fermi_level_per_eV_per_atom": 0.78, "unenhanced_sommerfeld_coefficient_mJ_per_K2_per_mol_of_atoms": 1.85, "density_g_per_cm3": 18.69, "volume_Å3_per_atom": 14.58, "magnetic_order": "none", "formation_energy_with_spin_orbit_eV_per_atom": 0.011, "band_gap_with_spin_orbit_eV": 0.0, "states_at_fermi_level_with_spin_orbit_per_eV_per_atom": 0.76, "dimensions_of_bonding": 3, "is_polar": false, "nearest_neighbours_Å": {"Re–Re": 2.73, "Re–Tc": 2.73}, "neighbours": {"Re": "8 Re (4 at 2.73, 2 at 2.75 and 2 at 2.76 Å) and 4 Tc (2 at 2.73 and 2 at 2.75 Å) [anticuboctahedron]", "Tc": "12 Re (6 at 2.73 and 6 at 2.75 Å) [anticuboctahedron]"}, "shortest_distances_of_other_pairs_Å": {"Tc–Tc": 3.88}, "lowest_mixture_of_other_formulas": [{"formula": "Re", "share_of_atoms": 0.667}, {"formula": "ReTc3", "space_group": "P-6m2", "share_of_atoms": 0.333, "formation_energy_eV_per_atom": -0.008, "structure_is_from": "our own calculations"}], "energy_above_that_mixture_meV_per_atom": 5}, "notes_on_the_results": {"notes": ["Another structure of this formula, one built by analogy with a form of Re₃Ru, in space group Imm2, lies 4 meV per atom below the crystal, which counts as a tie, and has nearly the same volume.", "No lower state came from starting with parallel or opposed spins."]}, "run_times": {"relaxation_and_ground_state": ["r²SCAN single point, 8 runs (8 atoms): from 8 s (384 k-points, light settings) to 20 s (891 k-points) on 4 vCPUs (Intel Xeon), summing to 1.8 min.", "r²SCAN single point, 4 runs (16 atoms, spin-polarised, light settings): from 7 s (196 k-points) to 25 s (192 k-points) on 16 vCPUs (Intel Xeon), summing to 69 s.", "r²SCAN relaxation (8 atoms, 441 k-points, 5 steps): 17 s on 4 vCPUs (Intel Xeon).", "r²SCAN single point with band energies (8 atoms, 441 k-points, bands at 166 k-points): 21 s on 4 vCPUs (Intel Xeon).", "r²SCAN single point with density of states (8 atoms, 189 k-points, 1,512-point k-mesh for the density of states): 19 s on 4 vCPUs (Intel Xeon).", "r²SCAN+SOC single point with density of states (8 atoms, 189 k-points, 1,512-point k-mesh for the density of states): 19 s on 16 vCPUs (Intel Xeon).", "Together these used 35 vCPU-minutes."]}}